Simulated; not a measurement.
{"formula": "MgNiIr4Ga2", "space_group": "P4/mmm", "property": "relaxed structure and formation energy", "method": {"name": "r²SCAN", "program": "our DFT code", "known_error": "On magnetic metals in our tests, it missed measured formation enthalpies by 0.08 eV per atom and volumes by 2% on average. Its competing phases and elements may have used any of our builds. Put on one zero, their energies agreed within 0.13 meV per atom in nine of ten, but about one magnetic run in fifty ended in another state."}, "notes": ["A learned potential took the relaxation's first steps, and DFT finished it. No distortion of lower symmetry was looked for, except any that an order of spins or orbitals brings, so the crystal may be unstable against one.", "The values with spin–orbit coupling rest on a further run, with no atom moved and the spins started along c. All the others leave it out. In our tests on six compounds, our DFT code and VASP differed by 0.01 eV per atom on average in the coupling's effect on the formation energy.", "The hull is built from a list of measured and predicted phases of these elements, in the same method. Most of those were relaxed by a learned potential and then loosely by DFT, which in a few left the potential's cell as it was.", "In our tests the cohesive energies of 22 transition metals missed by 0.4 eV per atom on average, and a compound carries its elements' errors in proportion.", "The states at the Fermi level are averaged over about 0.1 eV.", "A label such as Ga1 counts that element's sites, in the structure's order.", "Our list of phases has no other structure of this formula, so none was compared.", "r²SCAN can give a metal moments that are too large, or that the real one lacks, and can choose the wrong order."], "values": {"formation_energy_eV_per_atom": -0.38, "energy_above_hull_meV_per_atom": 27, "cohesive_energy_eV_per_atom": 5.45, "band_gap_eV": 0.0, "states_at_fermi_level_per_eV_per_atom": 0.32, "unenhanced_sommerfeld_coefficient_mJ_per_K2_per_mol_of_atoms": 0.74, "density_g_per_cm3": 15.11, "volume_Å3_per_atom": 13.62, "magnetic_order": "ferromagnetic", "kind_of_order_is_decided_in_this_method": true, "net_moment_μB_per_formula_unit": 2.02, "formation_energy_with_spin_orbit_eV_per_atom": -0.357, "band_gap_with_spin_orbit_eV": 0.0, "states_at_fermi_level_with_spin_orbit_per_eV_per_atom": 0.35, "dimensions_of_bonding": 3, "is_polar": false, "nearest_neighbours_Å": {"Ir–Ga": 2.57, "Ni–Ir": 2.57, "Mg–Ir": 2.64}, "neighbours": {"Mg": "8 Ir at 2.64 Å and 6 Ga at 3.01 Å", "Ni": "8 Ir at 2.57 Å and 6 Ga at 3.01 Å", "Ir": "2 Ni at 2.57 Å, 4 Ga (2 at 2.57 and 2 at 2.64 Å), 2 Mg at 2.64 Å and 5 Ir (1 at 2.90 and 4 at 3.01 Å)", "Ga1": "8 Ir at 2.57 Å, 4 Ni at 3.01 Å and 2 Mg at 3.01 Å", "Ga2": "8 Ir at 2.64 Å, 4 Mg at 3.01 Å and 2 Ni at 3.01 Å"}, "lowest_mixture_of_other_formulas": [{"formula": "MgIr4Ga3", "space_group": "R-3m", "share_of_atoms": 0.556, "formation_energy_eV_per_atom": -0.534, "structure_is_by_analogy": true}, {"formula": "Ni3Ga", "space_group": "Pm-3m", "share_of_atoms": 0.167, "formation_energy_eV_per_atom": -0.278, "structure_is_from": "the Materials Project"}, {"formula": "MgIr3", "space_group": "Imm2", "share_of_atoms": 0.167, "formation_energy_eV_per_atom": -0.28, "structure_is_by_analogy": true}, {"formula": "MgIr7", "space_group": "Fm-3m", "share_of_atoms": 0.111, "formation_energy_eV_per_atom": -0.155, "structure_is_from": "Alexandria"}], "energy_above_that_mixture_meV_per_atom": 27}, "structure": {"cell": {"a": 4.252, "c": 6.024}, "sites": [["Mg", "1a", 0, 0, 0], ["Ni", "1d", 0.5, 0.5, 0.5], ["Ir", "4i", 0, 0.5, 0.2597], ["Ga", "1b", 0, 0, 0.5], ["Ga", "1c", 0.5, 0.5, 0]], "relaxed_in": "r²SCAN", "before_relaxation": {"source": "a calculated one from the Open Quantum Materials Database", "space_group": "P4/mmm", "cell": {"a": 4.301, "c": 6.041}, "sites": [["Mg", "1a", 0, 0, 0], ["Ni", "1d", 0.5, 0.5, 0.5], ["Ir", "4i", 0, 0.5, 0.2596], ["Ga", "1b", 0, 0, 0.5], ["Ga", "1c", 0.5, 0.5, 0]]}}, "notes_on_the_results": {"notes": ["The formation energy is relative to hcp Mg, ferromagnetic fcc Ni, fcc Ir and α-Ga."]}, "run_times": {"relaxation_and_ground_state": ["The learned potential PET-OMat, first guess at the structure, which DFT may not use (8 atoms): 13 s on 4 vCPUs (AMD EPYC).", "Our DFT code, r²SCAN single point, 10 runs: from 10 s (8 atoms, 392 k-points, light settings) to 33 s (16 atoms, 200 k-points, spin-polarised, light settings) on 4 vCPUs (AMD EPYC), summing to 3.5 min.", "Our DFT code, r²SCAN single point, 4 runs (spin-polarised): from 12 s (16 atoms, 250 k-points, light settings) to 19 s (32 atoms, 98 k-points, light settings) on 16 vCPUs (AMD EPYC), summing to 62 s.", "Our DFT code, r²SCAN relaxation (8 atoms, 360 k-points, spin-polarised, 5 steps): 10 s on 16 vCPUs (AMD EPYC).", "Our DFT code, r²SCAN single point with band energies (8 atoms, 768 k-points, bands at 207 k-points, spin-polarised): 10 s on 16 vCPUs (AMD EPYC).", "Our DFT code, r²SCAN single point with density of states (8 atoms, 245 k-points, 1,960-point k-mesh for the density of states, spin-polarised): 10 s on 16 vCPUs (AMD EPYC).", "Our DFT code, r²SCAN+SOC single point with density of states (8 atoms, 245 k-points, 1,960-point k-mesh for the density of states): 19 s on 16 vCPUs (AMD EPYC).", "Together these used 44 vCPU-minutes."]}}